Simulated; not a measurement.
{"formula": "Tm6SeO12", "space_group": "R-3", "property": "refractive index and optical absorption", "method": {"name": "r²SCAN by independent particles, moved to HSE06's gap, without excitons, local fields, phonons or spin–orbit coupling", "program": "our DFT code", "known_error": "We have no test with 4f electrons held in the core, and in our tests on 54 other crystals with direct gaps over 1.2 eV, it missed the refractive index measured below the gap by 3% on average."}, "notes": ["The 4f electrons of Tm are held in the core, so every transition from or to them is missing, and the real crystal can absorb light below these onsets.", "The onsets share the error of HSE06's gap. In our tests on six semiconductors with 4f electrons in the core, HSE06's gap was narrower than the measured one, mostly an edge of absorption, by 0.35 eV on average and by up to 0.6.", "The remaining notes are on the crystal's structure and ground state.", "Tm is calculated as trivalent, with its 4f electrons held in the core, so their moment and levels are left out. Its PAW file is pslibrary's, regenerated with an added f projector that was set by agreement with VASP.", "Tm's empty 4f level may really lie below the conduction band, and narrow the gap.", "The gap in r²SCAN is usually too narrow, unless a real 4f level lies inside it."], "structure": {"cell": {"a": 9.496, "c": 9.11}, "sites": [["Tm", "18f", 0.044, 0.2555, 0.6441], ["Se", "3a", 0, 0, 0], ["O", "18f", 0.0333, 0.2255, 0.4024], ["O", "18f", 0.0433, 0.1799, 0.8911]], "relaxed_in": "r²SCAN", "starting_structure": "a calculated one from the Alexandria database"}, "values": {"refractive_index_at_long_wavelengths": 1.93, "electronic_permittivity": 3.73, "refractive_index_at_589_nm": 1.96, "refractive_index_at_589_nm_by_polarisation": {"across c": 1.97, "along c": 1.96}, "birefringence_at_long_wavelengths": 0.011, "birefringence_at_589_nm": 0.008, "abbe_number": 42, "onset_of_direct_absorption_at_1_per_μm_eV": 4.0, "onset_above_band_gap_eV": 0.15, "onset_of_direct_absorption_at_10_per_μm_eV": 5.66, "direct_absorption_at_589_nm_per_μm": 0, "efficiency_of_an_ideal_solar_cell_0.5_μm_thick_by_direct_absorption_percent": 0.0}, "ground_state": {"method": "r²SCAN", "program": "our DFT code", "energy_above_hull_meV_per_atom": 0, "magnetic_order_without_4f_moments": "none"}, "notes_on_the_results": {"notes": ["Every transition is moved up by 1.17 eV, which makes the least direct gap 4.00 eV, as in HSE06. The band gap in HSE06 is 3.85 eV, and without phonons nothing is absorbed between the two.", "The transition across r²SCAN's least direct gap, at Γ, is weak: its Kane energy 2|p|²/m is 0.27 eV, as a mean over polarisations (0.40 across c and 0.00 along c). That is summed over the 2 transitions within about 0.03 eV of the lowest. No transition at that point up to 3.0 eV higher has a mean Kane energy of 1 eV.", "Up to 11 eV, the mean ε₂, smoothed by 0.1 eV, has peaks of 0.79 at 5.8 eV and 7.0 at 10.6 eV."]}, "run_times": {"this_property": ["Our DFT code, HSE06 single point with band energies (19 atoms, 54 k-points, bands at 3 k-points): 2.5 min on 16 vCPUs (Intel Xeon).", "Our DFT code, r²SCAN single point with independent-particle optics (19 atoms, 81 k-points, 161 bands, k·p interpolation between the k-points): 1.9 min on 4 vCPUs (Intel Xeon).", "Our DFT code, r²SCAN single point with independent-particle optics (19 atoms, 81 k-points, 1 k-point for the optics, 60 empty bands): 20 s on 4 vCPUs (Intel Xeon).", "Together these used 49 vCPU-minutes."]}}